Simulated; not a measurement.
{"formula": "CuAgZn2", "space_group": "P4/mmm", "property": "plasma frequency and Fermi velocity", "method": {"name": "r²SCAN", "program": "The DFT code and BoltzTraP2 26.3.1", "known_error": "In our tests on 28 metals, its plasma frequencies missed the measured ones by 13% in the median and were mostly too high, most of all in the magnets Fe and FeSn, at 1.7 and 2.6 times the measured."}, "notes": ["BoltzTraP2 interpolated the bands from 312 irreducible k-points. The sums over the Fermi surface are at 300 K, without spin–orbit coupling. The plasma frequency is Drude's, unscreened. All electrons are taken to have one mean free path λ, which isn't calculated. Correlations that make electrons heavier are left out."], "values": {"plasma_frequency_eV": 8.82, "rms_fermi_velocity_1e5_m_per_s": 13.6, "resistivity_times_mean_free_path_1e-16_ohm_m2": 8.85, "lowest_plasma_frequency_eV": 8.32, "highest_plasma_frequency_eV": 9.06, "resistivity_times_mean_free_path_along_best_axis_1e-16_ohm_m2": 8.37, "resistivity_times_mean_free_path_along_worst_axis_1e-16_ohm_m2": 10.0}, "structure": {"cell": {"a": 2.937, "c": 6.476}, "sites": [["Cu", "1a", 0, 0, 0], ["Ag", "1b", 0, 0, 0.5], ["Zn", "2h", 0.5, 0.5, 0.2215]], "relaxed_in": "r²SCAN", "starting_structure": "a calculated one from the Alexandria database"}, "ground_state": {"method": "r²SCAN", "program": "dft", "energy_above_hull_meV_per_atom": 24, "magnetic_order": "none"}, "notes_on_the_results": {"notes": ["The plasma frequency is 9.06 eV in the ab plane and 8.32 along c, with a root mean square of 8.82. On their own k-mesh, these sums have 0.22 states per eV and atom at the Fermi level.", "The resistivity times λ is 8.37 × 10⁻¹⁶ Ω m² in the ab plane and 10.0 along c, with a harmonic mean of 8.85."]}, "run_times": {"this_property": ["r²SCAN single point with band energies, 3 runs (4 atoms, 768 k-points): from 9 s (bands at 126 k-points) to 14 s (bands at 320 k-points) on 4 vCPUs (AMD EPYC), summing to 35 s.", "BoltzTraP2, band interpolation and Boltzmann transport, 2 runs (4 atoms, 4 bands): 10 s (126 irreducible k-points) and 10 s (312 irreducible k-points) on 4 vCPUs (AMD EPYC).", "Together these used 3.7 vCPU-minutes."]}}